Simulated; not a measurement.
{"formula": "DyCuSi", "space_group": "P6_3/mmc", "property": "electric field gradients and quadrupole couplings", "method": {"name": "r²SCAN", "program": "our DFT code", "known_error": "In our tests on 74 crystals, 83 quadrupole couplings of various elements lay typically 10% from the measured ones, and within 25% four times in five, though small ones can be far off."}, "notes": ["The gradients are for atoms at rest. Vzz is the tensor's principal value of largest size. A coupling is the size of eQVzz/h, for the isotope's tabulated quadrupole moment Q (Stone, IAEA, INDC(NDS)-0833, 2021).", "In our tests on five metals of lanthanides with 4f in the core, each relaxed in both codes, our DFT code's and VASP's gradients at atoms other than the lanthanide and Pt differed by up to a quarter, and small ones and their asymmetries by more.", "Any hyperfine field from the 4f moments of Dy is left out.", "The remaining notes are on the crystal's structure and ground state.", "Dy is calculated as trivalent, with its 4f electrons held in the core, so their moment and levels are left out. Its PAW file is pslibrary's, regenerated with an added f projector that was set by agreement with VASP."], "caution": "Some of these results are doubtful; see the notes after them.", "values": {"sites": {"Dy": {"Vzz_1e21_V_per_m2": null}, "Cu": {"Vzz_1e21_V_per_m2": 7.48, "asymmetry": 0.0, "Vzz_axis": "along c", "isotope": "63Cu", "quadrupole_coupling_size_MHz": 39.8, "highest_NQR_line_MHz": 19.9}, "Si": {"Vzz_1e21_V_per_m2": 0.31, "asymmetry": 0.0}}}, "structure": {"cell": {"a": 4.105, "c": 7.566}, "sites": [["Dy", "2a", 0, 0, 0], ["Cu", "2c", "1/3", "2/3", 0.25], ["Si", "2d", "1/3", "2/3", 0.75]], "relaxed_in": "r²SCAN", "starting_structure": "a measured one from the Crystallography Open Database"}, "ground_state": {"method": "r²SCAN", "program": "our DFT code", "energy_above_hull_meV_per_atom": 0, "magnetic_order_without_4f_moments": "none"}, "notes_on_the_results": {"notes": ["In 10²¹ V/m², Vzz comes out as −3.32 (asymmetry 0.00) at Dy. That isn't given as a value, since the 4f electrons are frozen as a round shell, which leaves out their own gradient.", "By Löwdin's projections, Cu's d orbitals hold 9.68 electrons, and dxy + dx²−y² − (dxz + dyz)/2 − dz² is −0.06, with z along the axis of Vzz. These counts move charge from anions to cations, so they compare only between sites with like neighbours, and to about 0.03 electron. A positive imbalance makes Vzz more positive, but uneven p orbitals, which aren't counted, often outweigh it.", "At Si, a coarser mesh of k-points may change the gradient by up to a quarter, or by 0.04 × 10²¹ V/m² where it is small.", "The remaining notes are on the crystal's structure and ground state.", "Learned potentials relaxed some other structures of this formula and put them higher, and DFT didn't calculate them, so one may still be lower."]}, "run_times": {"this_property": ["Our DFT code, r²SCAN single point with electric field gradients, 2 runs (6 atoms): 17 s (2,304 k-points) and 26 s (4,400 k-points) on 4 vCPUs (AMD EPYC).", "Our DFT code, r²SCAN single point (6 atoms, 1,008 k-points): 9 s on 4 vCPUs (AMD EPYC).", "Together these used 3.5 vCPU-minutes."]}}